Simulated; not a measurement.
{"formula": "Sc2RuBi", "space_group": "P4/mmm", "property": "optical response and colour of a metal", "method": {"name": "r²SCAN", "program": "dft", "known_error": "In our tests on 21 metals, its reflectance near 633 nm missed the measured one by 4 percentage points in the median, but by 19 to 28 in copper, TiN and AuAl₂, and in an earlier test by 38 in VN."}, "notes": ["The spectrum is that of independent particles, without local fields or spin–orbit coupling. The free electrons' damping isn't calculated, but taken as 0.1 eV. The transitions between bands are smeared by 0.1 eV, and their lifetimes, which would smooth peaks and dips, are left out.", "A reflectance is a flat surface's at normal incidence, and the colour is that of its mirror reflection in daylight. They and ε are means over polarisations. The film is free-standing and has that mean ε, and the sunlight is AM1.5G. The sphere is far smaller than the wavelength, and a value for a range is a mean over photon energy.", "The lowest plasmon is taken as the first energy at which ε₁ rises through zero with an ε₂ under 2, or under 5 if that zero is sharp. The strongest peak of energy loss can lie far higher. Over 8 eV ε₁ often grazes zero, so the plasmon can be many eV wide, and another zero could have counted. Its energy hasn't been tested against measurement."], "values": {"unscreened_plasma_energy_of_free_electrons_eV": 4.9, "least_unscreened_plasma_energy_over_polarisations_eV": 3.18, "polarisation_of_plasmon_and_onset": "across c", "lowest_plasmon_eV": 12.48, "interband_onset_eV": null, "reflectance_percent": {"450 nm": 50, "550 nm": 51, "633 nm": 54, "650 nm": 55}, "permittivity_at_633_nm": {"ε1": -0.78, "ε2": 20}, "interband_ε2": {"0.5 eV": 55, "0.75 eV": 36, "1 eV": 31, "1.25 eV": 27, "1.5 eV": 26, "2 eV": 19, "3 eV": 17, "5 eV": 8.5}, "plasmonic_quality_−ε1/ε2_at_633_nm": 0.04, "colour_CIELAB": {"L*": 77, "a*": 1, "b*": 1, "C*": 2}, "sunlight_absorbed_by_an_opaque_piece_percent": 41, "daylight_through_a_10_nm_film_percent": 23, "width_of_hyperbolic_range_eV": 0.0, "absorption_of_a_small_sphere_in_water_um2_per_um3": {"400 to 700 nm": 13, "700 to 1350 nm": 5.1}, "mean_interband_ε2_from_800_to_2500_nm": 34}, "structure": {"cell": {"a": 3.265, "c": 7.939}, "sites": [["Sc", "2g", 0, 0, 0.1931], ["Ru", "1c", 0.5, 0.5, 0], ["Bi", "1d", 0.5, 0.5, 0.5]], "relaxed_in": "r²SCAN", "starting_structure": "a calculated one from the Alexandria database"}, "ground_state": {"method": "r²SCAN", "program": "dft", "energy_above_hull_meV_per_atom": 124, "magnetic_order": "none"}, "notes_on_the_results": {"notes": ["The free electrons' plasma energy is 4.90 eV (5.6 across c and 3.2 along c). The plasmon is given for light polarised across c, where the crystal conducts best. That polarisation's ε₁ first rises through zero at 2.10 eV, but with an ε₂ of 20 that is too damped to count as a plasmon. The lowest zero that is sharp, or has little loss, is the plasmon at 12.48 eV.", "Up to 8 eV, the mean ε₂ of the transitions between bands has a local peak of 20 at 3.8 eV. For light polarised across c, the ε₂ of the transitions between bands is already over 1 at 0.3 eV, the lowest energy that is looked at, so no onset is given. A clear window, in which it stays under 1 just above the plasmon, is looked for only where the plasmon lies under 5 eV.", "At 633 nm, by axis, ε is −1.5 + 20i across c and 0.55 + 19i along c. Depending on the polarisation, it reflects 55% across c and 53% along c, a contrast of 3 points by the unrounded values.", "The absorption of a small sphere of it in water has no strong, clear peak between 0.5 and 5 eV, but rises to 55 μm² per μm³ by 5 eV. The sphere's plasmon needs ε₁ near −3.5 and a small ε₂.", "From 2.80 eV to 3.84 eV, ε₁ is negative for one polarisation and positive for another, and that is the widest of several such stretches. But to count as hyperbolic it has to be larger in size than ε₂ in both, and no such range is 0.05 eV wide. Within that stretch it comes nearest at 3.64 eV, where ε is −3.7 + 16i across c and 12 + 21i along c."]}, "run_times": {"this_property": ["r²SCAN single point with independent-particle optics (4 atoms, 726 k-points, 363-point k-mesh for the optics, 68 bands, k·p interpolation between the k-points): 33 s on 4 vCPUs (AMD EPYC)."]}}